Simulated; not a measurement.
{"formula": "Ga7AlAs8", "space_group": "F-43m", "property": "a dopant's or impurity's charge states, levels and formation energy", "of": {"defect": "B on Al's site"}, "series": ["Guests on Al's site in Ga7AlAs8 (F-43m)", "B on Al's site in different crystals"], "results": {"r²SCAN": {"method": {"name": "r²SCAN supercell at one k-point, searched from several starting structures in PBEsol, corrected for its size, and set against HSE06's band edges, with the energies of the states that are stable or nearly so from a larger supercell of 128 atoms at four k-points", "program": "VASP 6.6.1 for the supercells and the alignment of the band edges, and our DFT code for the host's permittivities, gap in HSE06 and competing phases, with our own scripts for the search, the relaxations and the size correction", "known_error": "As it's run here, against 16 measured levels of s and p elements on a site (12 in Si or Ge), this method was 0.09 eV off on average, or 7% of the gap (34% at worst), where guessing mid-gap is 31% off. That passed our mark. It gave no value for 2 more. The tests of the method as it's run here weren't blind: the calculation, and our rules for which values count, were refined after results on those cases had been seen, though nothing was fitted to them. Formation energies were checked only for 8 interstitial 3d metals in Si, and were 0.43 eV (16%) from measured ones on average, and mostly too low.", "formation_energies": "They are VASP's, all shifted by under 0.01 eV, which is our DFT code's difference from it on single points at a charge of 0, each with its own elements. That is because VASP's PAW files here are lighter."}, "values": {"host_band_gap_in_HSE06_eV": 1.48, "stable_charges": [0], "transition_levels": [], "formation_energy_with_fermi_level_at_valence_band_top_eV": {"0": 1.02}, "formation_energy_with_fermi_level_in_mid_gap_eV": 1.02, "growth_for_these_energies": {"favours_the_defect": "most", "chemical_potentials_from_elements_at_0_K_eV": {"B": -0.24, "Al": -1.25}, "in_equilibrium_with": ["elemental As", "solid B₆As from the Materials Project", "solid AlAs from the Materials Project"]}}, "bader_charges": {"method": "Bader's partition of r²SCAN's density in our DFT code, on VASP's structures and spins, in units of e. They are usually much smaller than formal charges.", "by_the_cell's_charge": {"0": {"guest": 0.25, "atom_that_it_replaces": 2.1, "nearest_neighbours": [{"element": "As", "count": 4, "mean_charge": -0.61, "in_the_perfect_crystal": -1.11}]}}}, "second_code": {"method": "Our DFT code repeated the stable states in r²SCAN as single points on VASP's structures and spins, with its own PAW files and its own energies of the elements. It then searched each for a lower electronic state, with the spin free and the atoms held. The structures, the band edges, any change in a larger supercell and any hydrogen-like estimate are taken from the first calculation, so those aren't checked.", "formation_energy_from_the_elements_in_mid_gap": {"VASP_eV": 2.03, "dft_eV": 2.03, "difference_as_percent": 0.0}, "search_by_charge": {"0": "It found no state more than 0.05 eV lower."}}}, "HSE06": {"method": {"name": "HSE06 supercell at one k-point, with the atoms relaxed from where r²SCAN left them after a search in PBEsol, and corrected for its size, with r²SCAN's changes of energy in a larger supercell of 128 atoms at four k-points", "program": "Our DFT code, after the semilocal runs in VASP 6.6.1, with our own scripts for the search, the relaxations and the size correction", "known_error": "As it's run here, against 18 measured levels of s and p elements on a site (13 in Si or Ge), this method was 0.08 eV off on average, or 9% of the gap (36% at worst), and mostly too high, where guessing mid-gap is 32% off. That passed our mark. The tests of the method as it's run here weren't blind: the calculation, and our rules for which values count, were refined after results on those cases had been seen, though nothing was fitted to them."}, "values": {"host_band_gap_eV": 1.48, "stable_charges": [0], "transition_levels": []}}, "DD-RSH-CAM": {"method": {"name": "DD-RSH-CAM supercell at one k-point, with the atoms relaxed from where r²SCAN left them after a search in PBEsol, and corrected for its size, with r²SCAN's changes of energy in a larger supercell of 128 atoms at four k-points", "program": "Our DFT code, after the semilocal runs in VASP 6.6.1, with our own scripts for the search, the relaxations and the size correction", "known_error": "As it's run here, against 16 measured levels of s and p elements on a site (13 in Si or Ge), this method was 0.10 eV off on average, or 10% of the gap (42% at worst), and mostly too high, where guessing mid-gap is 31% off. That passed our mark. It gave no value for 2 more. The tests of the method as it's run here weren't blind: the calculation, and our rules for which values count, were refined after results on those cases had been seen, though nothing was fitted to them."}, "values": {"host_band_gap_eV": 1.71, "stable_charges": [0], "transition_levels": []}}}, "agreement": "The functionals r²SCAN, HSE06 and DD-RSH-CAM agree that this defect stays neutral, with no donor or acceptor level. These results aren't independent: the hybrids start from r²SCAN's structures and spins, or from each other's, and try no other charge, and r²SCAN takes HSE06's band edges.", "formation_energy_from_the_elements_in_mid_gap": {"about": "The guest comes from its element at 0 K, and any atom that it replaces returns to its own, so no compound limits their chemical potentials. The Fermi level is in the middle of HSE06's gap, and each method has its own lowest charge there. The elements have r²SCAN's structures and magnetic orders in each method, but for weak moments and moves worth under 0.05 eV, and any change that r²SCAN found in a larger supercell is added in each. Unless it's noted otherwise, the r²SCAN and rev-vdW-DF2 values are VASP's, shifted by our DFT code's difference from it on single points in r²SCAN. The HSE06 value comes from the same code and supercells as its levels, with no dispersion forces. The rev-vdW-DF2 value comes from single points in VASP on r²SCAN's structures and spins, at each charge within 0.5 eV of the lowest in r²SCAN. HSE06's and rev-vdW-DF2's formation energies haven't been checked against measurements.", "r²SCAN": {"program": "VASP, shifted towards our DFT code", "charge": 0, "energy_eV": 2.03}, "HSE06": {"program": "our DFT code", "charge": 0, "energy_eV": 2.0, "by_charge_with_fermi_level_at_valence_band_top_eV": {"0": 2.0}}, "rev-vdW-DF2": {"program": "VASP, shifted towards our DFT code", "charge": 0, "energy_eV": 1.66}, "agreement": {"on_the_sign": "they agree", "spread_eV": 0.37, "spread_as_percent_of_the_mean_size": 20}}, "explaining_quantities": {"about": "These are for the first supercell, and the charges that came out stable, except those whose energy is only an estimate. Each functional relaxes from the last one's structure, and stops once it's predicted to gain under 8 meV more (16 in r²SCAN, after its first step), so distances may be a few hundredths of an Å off its own minimum, or still the last one's. One k-point can split bonds that should be equal, by as much as 6% for a soft centre in a narrow gap, and so a splitting of that size doesn't show a real distortion. A guest's move off its site may be false too. Orbitals are Kohn–Sham ones at the supercell's one k-point, which misses the band edges, and count from that functional's own valence-band top with no correction for the cell's charge, so they aren't transition levels. The nearest atoms needn't all be bonded.", "host_band_edges_on_r²SCAN's_structure_with_the_mean_potentials_aligned": {"r²SCAN": {"valence_band_top_eV": 0.0, "conduction_band_bottom_eV": 1.06}, "HSE06": {"valence_band_top_eV": -0.17, "conduction_band_bottom_eV": 1.31}}, "host_static_permittivity_in_r²SCAN_principal_values": [13.1, 13.1, 13.1], "r²SCAN": {"moments_and_shares": "within VASP's atomic spheres", "nearest_atoms_of_the_replaced_atom_Å": {"As": [2.45, 2.45, 2.45, 2.45]}, "by_charge": {"0": {"no_atom_moved_in_this_functional": true, "nearest_atoms_Å": {"As": [2.16, 2.16, 2.16, 2.17]}, "guest_off_its_site_Å": 0.02, "largest_move_of_a_host_atom_Å": 0.3, "the_cell's_moment_μB": 0, "highest_filled_orbital": {"eV": -0.16, "percent_on_the_guest": 0}, "lowest_empty_orbital": {"eV": 1.51, "percent_on_the_guest": 3}}}}, "HSE06": {"moments_and_shares": "Hirshfeld's and Voronoi's, in our DFT code", "nearest_atoms_of_the_replaced_atom_Å": {"As": [2.45, 2.45, 2.45, 2.45]}, "by_charge": {"0": {"no_atom_moved_in_this_functional": true, "nearest_atoms_Å": {"As": [2.16, 2.16, 2.16, 2.17]}, "guest_off_its_site_Å": 0.02, "largest_move_of_a_host_atom_Å": 0.3, "the_cell's_moment_μB": 0, "highest_filled_orbital": {"eV": -0.19, "percent_on_the_guest": 1}, "lowest_empty_orbital": {"eV": 1.93, "percent_on_the_guest": 3}}}}, "DD-RSH-CAM": {"moments_and_shares": "Hirshfeld's and Voronoi's, in our DFT code", "nearest_atoms_of_the_replaced_atom_Å": {"As": [2.44, 2.44, 2.44, 2.44]}, "by_charge": {"0": {"no_atom_moved_in_this_functional": true, "nearest_atoms_Å": {"As": [2.15, 2.16, 2.16, 2.16]}, "guest_off_its_site_Å": 0.02, "largest_move_of_a_host_atom_Å": 0.3, "the_cell's_moment_μB": 0, "highest_filled_orbital": {"eV": -0.18, "percent_on_the_guest": 1}, "lowest_empty_orbital": {"eV": 2.04, "percent_on_the_guest": 4}}}}}, "structure": {"host": {"relaxed_in": "r²SCAN", "relaxed_by": "our DFT code", "cell": {"a": 11.34}, "sites": [["Ga", "4a", 0, 0, 0], ["Ga", "24g", 0.0002, 0.25, 0.25], ["Al", "4b", 0.5, 0.5, 0.5], ["As", "16e", 0.3751, 0.3751, 0.3751], ["As", "16e", 0.875, 0.875, 0.875]], "starting_structure": "an ordered model of a disordered alloy, made by putting other elements into a structure from the Materials Project or the Crystallography Open Database and relaxing it with the learned potential PET-OMat"}, "defect_in_r²SCAN": {"supercell_vectors_Å": [[0.0, 11.34, 0.0], [-11.34, 0.0, 0.0], [0.0, 0.0, 11.34]], "the_16_nearest_atoms_from_the_guest_by_charge_Å": {"0": [["As", -1.23, 1.27, 1.24], ["As", 1.28, -1.24, 1.24], ["As", -1.23, -1.24, -1.28], ["As", 1.26, 1.25, -1.25], ["Ga", -2.76, 0.01, 2.76], ["Ga", -2.76, -2.77, -0.02], ["Ga", 0.02, -2.76, 2.76], ["Ga", -2.75, 0.03, -2.79], ["Ga", -2.75, 2.79, -0.03], ["Ga", 0.03, 2.79, 2.76], ["Ga", 2.8, 0.03, 2.76], ["Ga", 0.04, -2.76, -2.79], ["Ga", 2.8, -2.76, -0.03], ["Ga", 0.02, 2.79, -2.79], ["Ga", 2.79, 0.01, -2.79], ["Ga", 2.79, 2.79, -0.01]]}}}, "notes": {"on all the methods": ["Charges from +2 to −2 were calculated, in a supercell of 64 atoms whose images lie 11.3 Å apart. There, at one mean-value k-point, away from Γ, VASP relaxed 18 defect structures with PBEsol, and then, with r²SCAN, the best at each charge that the defect held. A relaxation stops, often at its first step in the second functional, once it is predicted to gain under 4 meV more in the first or 8 meV in the second (16 after its first step), and that gain is counted. One that runs out of steps may have up to 50 meV left. The size correction (after Kumagai and Oba) uses a static permittivity of 13.1. Of the structures in PBEsol, 4 began from random distortions, at a charge of 0. Where PBEsol left other forms near the best there, the lowest few were relaxed in r²SCAN too. That stage found no clearly lower state that is counted.", "An electron that might trap itself beside it wasn't sought.", "Only the nearest neighbours are listed, so longer bonds may be left out.", "Every value leaves out spin–orbit coupling, which in r²SCAN narrows the host's gap by 0.10 eV (10%).", "The host was relaxed with its symmetry kept. On a coarser k-mesh that both codes took, VASP's gap with the supercell's PAW files differs from our DFT code's in HSE06 by −0.015 eV (−1.0%), and in DD-RSH-CAM by −0.066 eV (−3.8%). The conduction-band bottom is set by our DFT code's gap, so depths below it from VASP's cells would change by as much against VASP's own.", "DD-RSH-CAM's share of exact exchange comes from the electronic permittivity in r²SCAN, and wasn't made self-consistent. Fitted to the screening in the random-phase approximation on r²SCAN's bands, its inverse range is 1.20 Å⁻¹.", "The search can still miss a lower structure. In 91 settled defects of a random sample, twelve further random starting structures at each charge that they held lowered the least energy at some Fermi level by over 0.1 eV in 11, in r²SCAN's first supercell. The median of those falls was 0.4 eV (17% of the gap), and the largest 1.9 eV. Counting unstable charges too, 27 of 424 states fell by over 0.1 eV. This record's values include no such further random structures.", "To scale any error here, 0.1 eV is 6.7% of this crystal's gap in HSE06. The tests and other runs of ours that the methods' notes cite mostly used earlier builds of the programs."], "on r²SCAN": ["Aligned by the mean electrostatic potential, HSE06's valence-band top lies 0.17 eV below r²SCAN's, and its conduction-band bottom 0.25 eV above r²SCAN's, whose gap is 1.06 eV with the supercell's settings. Unless it is said below, a deep level stays put while those edges move, so its depth changes by that edge's shift.", "With r²SCAN, VASP also relaxed the states that are stable or nearly so in a larger supercell, of 128 atoms whose images lie 16.0 Å apart, and corrected them likewise. That changed their energies by −0.01 eV at 0. In that cell they and the perfect crystal were last relaxed with four k-points in place of one, which by itself changed their energies by up to 0.01 eV. The results include those changes, while the structures are the first cell's. Any other charge takes the change of the nearest one that was repeated. Counting from the valence-band top, the first cell alone gave no level in the gap.", "The defect is neutral at every Fermi level, with no level in the gap.", "At a charge of 0, it has 4 As at 2.17 Å, where Al had 4 As at 2.45 Å.", "These energies put the crystal 2 meV per atom above its competing phases of other formulas, which is within the functional's error, so it is taken as level with them, which narrows the chemical potentials' range or fixes them.", "The chemical potentials rest on energies at 0 K in r²SCAN, by our DFT code, of the elements, the host and any competing phases, each relaxed within its symmetry and searched for lower magnetic states in small cells. Those phases were picked from lists of known and predicted crystals by earlier calculations and learned potentials' estimates, so one may have been missed. Unmeasured cells that seem to be only the host with a little of the guest weren't counted."], "on HSE06": ["Our DFT code then relaxed the perfect cell and one of the defect's structures in HSE06, on the same lattice. The perfect cell's atoms hardly moved. The valence-band top and the gap of 1.48 eV are HSE06's by our DFT code for the crystal's own cell, whose atoms were relaxed likewise, but on a k-mesh and with its symmetry kept. That hardly changed the gap.", "At each structure's end our DFT code searched for a lower electronic state, with the net spin free. The atoms were held in that search, so it can miss a state that is lower only once they have moved. For the states that count it found none more than 0.03 eV lower.", "With r²SCAN, VASP also relaxed the states that are stable or nearly so in a larger supercell, of 128 atoms whose images lie 16.0 Å apart, and corrected them likewise. That changed their energies by −0.01 eV at 0. In that cell they and the perfect crystal were last relaxed with four k-points in place of one, which by itself changed their energies by up to 0.01 eV. HSE06 wasn't run in that cell, and its energies at those charges are given the same changes. Any other charge takes the change of the nearest one that was repeated.", "The defect is neutral at every Fermi level, with no level found in the gap. No positive state was found to be stable in the gap. No negative state was found to be stable in the gap.", "Counting from the valence-band top, the study from r²SCAN's energies, in the same gap, has no level in the gap.", "At a charge of 0, it has 4 As at 2.17 Å, where Al had 4 As at 2.45 Å.", "The defect's own relaxation in HSE06 gained 0.00 eV at 0."], "on DD-RSH-CAM": ["Our DFT code then relaxed the perfect cell and one of the defect's structures in DD-RSH-CAM, on the same lattice. The perfect cell's atoms moved by up to 0.01 Å, which gained 0.00 eV, and the defect's structures were given the same moves beforehand. The valence-band top and the gap of 1.71 eV are DD-RSH-CAM's by our DFT code for the crystal's own cell, whose atoms were relaxed likewise, but on a k-mesh and with its symmetry kept. That hardly changed the gap. DD-RSH-CAM's share of exact exchange falls from 100% at short range to 9% at long range, which is the inverse of the crystal's electronic permittivity, and is half way between at 0.4 Å.", "At each structure's end our DFT code searched for a lower electronic state, with the net spin free. The atoms were held in that search, so it can miss a state that is lower only once they have moved. For the states that count it found none more than 0.03 eV lower.", "With r²SCAN, VASP also relaxed the states that are stable or nearly so in a larger supercell, of 128 atoms whose images lie 16.0 Å apart, and corrected them likewise. That changed their energies by −0.01 eV at 0. In that cell they and the perfect crystal were last relaxed with four k-points in place of one, which by itself changed their energies by up to 0.01 eV. DD-RSH-CAM wasn't run in that cell, and its energies at those charges are given the same changes. Any other charge takes the change of the nearest one that was repeated.", "The defect is neutral at every Fermi level, with no level found in the gap. No positive state was found to be stable in the gap. No negative state was found to be stable in the gap.", "Counting from the valence-band top, the study from r²SCAN's energies, in HSE06's gap of 1.5 eV, has no level in the gap.", "At a charge of 0, it has 4 As at 2.16 Å, where Al had 4 As at 2.44 Å.", "The defect's own relaxation in DD-RSH-CAM gained 0.00 eV at 0."]}, "run_times": ["HSE06 single point, with a search for lower states, in our DFT code (64 atoms): 850 s on 8 vCPUs (Intel Xeon).", "HSE06 relaxation, with a search for lower states, in our DFT code, 2 runs (64 atoms): 120 to 355 s each on 8 vCPUs (AMD EPYC, Intel Xeon).", "HSE06 band edges of the host in our DFT code, 2 runs (16 atoms): 17 to 40 s each on 16 vCPUs (AMD EPYC, Intel Xeon).", "HSE06 relaxation of the host's own cell in our DFT code (16 atoms): 37 s on 16 vCPUs (Intel Xeon).", "DD-RSH-CAM single point, with a search for lower states, in our DFT code (64 atoms): 382 s on 8 vCPUs (AMD EPYC).", "DD-RSH-CAM relaxation, with a search for lower states, in our DFT code, 2 runs (64 atoms): 294 to 295 s each on 8 vCPUs (AMD EPYC).", "DD-RSH-CAM band edges of the host in our DFT code (16 atoms): 20 s on 16 vCPUs (AMD EPYC).", "DD-RSH-CAM relaxation of the host's own cell in our DFT code (16 atoms): 61 s on 8 vCPUs (AMD EPYC).", "DD-RSH-CAM band edges of the host in our DFT code (16 atoms): 48 s on 8 vCPUs (AMD EPYC).", "HSE06 single point of a reference in our DFT code, 2 runs (1 to 12 atoms): 11 to 18 s each on 8 vCPUs (AMD EPYC).", "r²SCAN single point, with a search for lower states, in our DFT code, 2 runs (64 atoms): 46 to 105 s each on 8 vCPUs (AMD EPYC, Intel Xeon).", "r²SCAN single point of a reference in our DFT code, 2 runs (1 to 12 atoms): 2 to 3 s each on 8 vCPUs (AMD EPYC)."]}